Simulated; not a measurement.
{"material": "amorphous Sc₂O₃", "defect": "Al in place of Sc", "method": "These results are calculated by density functional theory, in the hybrid HSE06 unless a key names another functional. The film is modelled by 6 periodic cells, with no surface, which were chosen from 11 for a low energy and a wide gap. First the learned potential PET-MAD-S 1.6 quenched them from the melt at about 300 K/ps, with springs to keep hot anions from pairing. r²SCAN then aged each by keeping whichever of over 100 local disturbances lowered it, and r²SCAN+rVV10 relaxed it to zero stress. Plain r²SCAN then relaxed its atoms once more. Each site is a random Sc atom of a cell. The film only relaxes about the defect, and isn't melted or annealed with it, so an impurity that was there during growth may be bonded otherwise. Our plane-wave PAW DFT code relaxed each charge at fixed volume and spin, first in r²SCAN (500 eV) from distorted starts and from the neighbouring charges' structures, and then in HSE06 (450 eV) from the best of those, at Γ. Spin–orbit coupling and zero-point motion are left out. Charged cells have Kumagai and Oba's correction, and vertical levels that of Gake et al., both in our own code, with the film's dielectric constants from perturbation theory in r²SCAN, at Γ in one to three of its cells.", "known_error": "In our tests, mostly on vacancies, H and main-group guests in oxides and nitrides, a site's thermodynamic level in HSE06 moved by 0.05 eV in VASP at the same structures (root mean square), by 0.2 in a cell four times as large, and by 0.2 with 60% more starts, which moved a mean of six sites by 0.1. Most hardly moved, and a few by 1 eV or more. Those starts moved HSE06's vertical levels by 0.4 eV, and formation energies in both HSE06 and r²SCAN by 0.2, apart from two sites in Si₃N₄. Where we compared them, HSE06's gaps of such cells lay from about 1.5 eV under measured ones (SiO₂ and AlN) to about 1 over (Nb₂O₅), so whether a level near an edge is in a real film's gap isn't settled.", "check_against_measurements": "In HSE06, eleven vertical levels in amorphous oxides were 0.9 eV from measured absorption, photoemission and detrapping energies (root mean square), which misses our bar of 0.6, though an absorption also has the attraction that these leave out. The error in a change was 1.2 eV, against 2.1 for predicting none. HSE06's thermodynamic levels in two silicate glasses failed against redox potentials in melts: under 80% of pairs were in order, and changes were worse than predicting none. A melt compensates each charge and these cells don't, and the errors follow the defect's charge, by about 1 eV for each unit.", "definitions": "A level is the Fermi level at which two relaxed charges are equal in energy, whatever barrier lies between them. A vertical level keeps the atoms of its first charge, and has no attraction between electron and hole. Each method's edges are its own highest filled and lowest empty levels of the same cell with nothing added. They can be tail states, and they and the film's own traps can lie on the miscoordinated atoms that a fast quench leaves. U is the level at which a charge gains an electron less that at which it loses one. It is given only at sites where every carrier is on or beside the defect, and the spin on the Al changes in both steps with no bond between anions made or broken, so its mean needn't be the difference of the mean levels. A carrier counts as spread if under about half of it lies in a sphere of 15 atoms' volume. So small a cell can't hold a shallow, hydrogen-like state. A state with no unpaired electron is spin-restricted. Each method has its own state of each charge, which is the lowest that it found, except that one with a spread carrier has to be 0.7 eV lower to count, and one with a carrier trapped elsewhere 0.5 eV. Charges that weren't tried can be lower, as the film itself can trap further carriers. A bond is any contact within 0.45 Å of the covalent radii's sum that no third atom bridges at over 80°. Formation energies have the Fermi level at the method's own valence edge, and exchange atoms with fcc Al and hcp Sc. They leave out what the glass itself gained, where undoing the defect shows a gain. If the Al held all the change, its formal valence would be the charge plus 3.", "charges_tried": ["+1", "0", "−1"], "sites": 6, "levels": [{"charges": "+1/0", "above_valence_edge_in_hse06_ev": {"mean": 0.97, "standard_deviation": 0.19, "sites": 6}, "below_conduction_edge_in_hse06_ev": {"mean": 4.51, "standard_deviation": 0.15, "sites": 6}, "above_valence_edge_by_site_in_hse06_ev": [1.0, 1.19, 0.87, 0.76, 0.82, 1.21], "above_valence_edge_where_all_carriers_are_on_or_beside_the_defect_in_hse06_ev": {"mean": 0.76, "sites": 1}, "above_valence_edge_in_r2scan_ev": {"mean": 0.31, "standard_deviation": 0.2, "sites": 6}, "notes_on_hse06": ["At 5 of the 6 sites a carrier lies mainly on the film's atoms beyond the defect's first neighbours at charge +1, in a trap that the film has anyway or that the defect made.", "At 1 of the 6 sites the spin changes on the atoms beside the Al, and hardly on the Al itself."]}, {"charges": "0/−1", "above_valence_edge_in_hse06_ev": {"mean": 5.04, "standard_deviation": 0.23, "sites": 6}, "below_conduction_edge_in_hse06_ev": {"mean": 0.44, "standard_deviation": 0.18, "sites": 6}, "above_valence_edge_by_site_in_hse06_ev": [5.07, 5.04, 4.84, 5.17, 4.76, 5.38], "above_valence_edge_where_all_carriers_are_on_or_beside_the_defect_in_hse06_ev": {"mean": 5.38, "sites": 1}, "above_valence_edge_in_r2scan_ev": {"mean": 4.13, "standard_deviation": 0.2, "sites": 6}, "notes_on_hse06": ["At 5 of the 6 sites a carrier lies mainly on the film's atoms beyond the defect's first neighbours at charge −1, in a trap that the film has anyway or that the defect made."]}], "vertical_levels": [{"from_charge": "+1", "to_charge": "0", "above_valence_edge_in_hse06_ev": {"mean": 2.45, "sites": 1}, "below_conduction_edge_in_hse06_ev": {"mean": 3.07, "sites": 1}, "above_valence_edge_by_site_in_hse06_ev": [null, null, null, 2.45, null, null], "notes_on_hse06": ["At 5 of the 6 sites there is no value, as a carrier lay away from the defect, the orbital nearest the gap wasn't the defect's, the changed state wasn't found on it, or a calculation failed. The mean leaves such sites out."]}, {"from_charge": "−1", "to_charge": "0", "above_valence_edge_in_hse06_ev": {"mean": 2.82, "sites": 1}, "below_conduction_edge_in_hse06_ev": {"mean": 2.69, "sites": 1}, "above_valence_edge_by_site_in_hse06_ev": [null, null, null, null, null, 2.82], "notes_on_hse06": ["At 5 of the 6 sites there is no value, as a carrier lay away from the defect, the orbital nearest the gap wasn't the defect's, the changed state wasn't found on it, or a calculation failed. The mean leaves such sites out."]}], "states_in_hse06": [{"charge": "+1", "sites_by_where_its_carriers_lie": {"some trapped elsewhere in the film": 5, "on or beside the defect": 1}, "sites_where_it_is_the_lowest_of_the_charges_tried_somewhere_in_the_gap": 6, "sites_by_unpaired_electrons": {"1": 6}, "sites_by_element_with_most_spin": {"O": 6}, "the_guests_spin_and_bonds_are_of": "the 1 of these sites with no carrier elsewhere", "spin_on_the_added_Al_where_the_state_has_unpaired_electrons": {"mean": -0.01, "sites": 1}, "bonds_of_the_added_Al": {"O": {"mean_number": 6.0, "mean_length_angstrom": 1.94}}, "formation_energy_in_r2scan_ev": {"mean": 1.46, "standard_deviation": 0.12, "sites": 6}}, {"charge": "0", "sites_where_it_is_the_lowest_of_the_charges_tried_somewhere_in_the_gap": 6, "sites_by_unpaired_electrons": {"0": 6}, "bonds_of_the_added_Al": {"O": {"mean_number": 4.8, "mean_length_angstrom": 1.88}}, "formation_energy_in_r2scan_ev": {"mean": 1.77, "standard_deviation": 0.24, "sites": 6}}, {"charge": "−1", "sites_by_where_its_carriers_lie": {"some trapped elsewhere in the film": 5, "on or beside the defect": 1}, "sites_where_it_is_the_lowest_of_the_charges_tried_somewhere_in_the_gap": 6, "sites_by_unpaired_electrons": {"1": 6}, "sites_by_element_with_most_spin": {"Sc": 6}, "the_guests_spin_and_bonds_are_of": "the 1 of these sites with no carrier elsewhere", "spin_on_the_added_Al_where_the_state_has_unpaired_electrons": {"mean": 0.32, "sites": 1}, "bonds_of_the_added_Al": {"O": {"mean_number": 4.0, "mean_length_angstrom": 1.86}, "Sc": {"mean_number": 1.0, "mean_length_angstrom": 3.12}}, "formation_energy_in_r2scan_ev": {"mean": 5.9, "standard_deviation": 0.44, "sites": 6}}], "film": {"cells": 6, "atoms_in_a_cell": {"O": 63, "Sc": 42}, "atoms_of_all_its_cells_by_number_of_bonds_in_r2scan": {"O": {"3": 54, "4": 289, "5": 35}, "Sc": {"5": 50, "6": 171, "7": 31}}, "density_in_r2scan_rvv10_g_per_cm3": 3.82, "static_dielectric_constant_in_r2scan": 20.23, "electronic_dielectric_constant_in_r2scan": 4.37, "gap_in_hse06_ev": 5.48, "gap_in_r2scan_ev": 4.2, "cells_found_to_trap_one_hole_stably_with_nothing_added_in_hse06": "6 of 6", "level_of_that_hole_above_valence_edge_in_hse06_ev": {"mean": 0.9, "standard_deviation": 0.07, "sites": 6}, "cells_found_to_trap_one_electron_stably_with_nothing_added_in_hse06": "6 of 6", "level_of_that_electron_above_valence_edge_in_hse06_ev": {"mean": 4.99, "standard_deviation": 0.14, "sites": 6}}, "run_times": ["a batch of r²SCAN relaxations in our DFT code, 75 runs (105 atoms): 13 to 539 s each on 16 vCPUs (AMD EPYC).", "a batch of HSE06 relaxations in our DFT code, 35 runs (105 atoms): 33 to 1,025 s each on 16 vCPUs (AMD EPYC).", "a batch of HSE06 single points in our DFT code, 2 runs (105 atoms): 40 to 42 s each on 16 vCPUs (AMD EPYC)."]}